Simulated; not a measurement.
{"formula": "Ca2Au", "space_group": "Pnma", "property": "plasma frequency and Fermi velocity", "method": {"name": "r²SCAN", "program": "The DFT code and BoltzTraP2 26.3.1", "known_error": "In our tests on 28 metals, its plasma frequencies missed the measured ones by 13% in the median and were mostly too high, most of all in the magnets Fe and FeSn, at 1.7 and 2.6 times the measured."}, "notes": ["BoltzTraP2 interpolated the bands from 1864 irreducible k-points. The sums over the Fermi surface are at 300 K, without spin–orbit coupling. The plasma frequency is Drude's, unscreened. All electrons are taken to have one mean free path λ, which isn't calculated. Correlations that make electrons heavier are left out."], "caution": "The crystal's structure or ground state is in some doubt; see the notes after the results.", "structure": {"cell": {"a": 7.886, "b": 4.653, "c": 9.364}, "sites": [["Ca", "4c", 0.0235, 0.25, 0.1663], ["Ca", "4c", 0.1458, 0.25, 0.5708], ["Au", "4c", 0.2544, 0.25, 0.8818]], "relaxed_in": "r²SCAN", "starting_structure": "a calculated one from the Alexandria database"}, "values": {"plasma_frequency_eV": 3.06, "rms_fermi_velocity_1e5_m_per_s": 3.8, "resistivity_times_mean_free_path_1e-16_ohm_m2": 21.5, "lowest_plasma_frequency_eV": 2.72, "highest_plasma_frequency_eV": 3.35, "resistivity_times_mean_free_path_along_best_axis_1e-16_ohm_m2": 19.4, "resistivity_times_mean_free_path_along_worst_axis_1e-16_ohm_m2": 23.5}, "ground_state": {"method": "r²SCAN", "program": "dft", "energy_above_hull_meV_per_atom": 5, "magnetic_order": "none"}, "notes_on_the_results": {"notes": ["The plasma frequency is 3.35 eV along b, 3.09 along c and 2.72 along a, with a root mean square of 3.06. On their own k-mesh, these sums have 0.71 states per eV and atom at the Fermi level.", "The resistivity times λ is 19.4 × 10⁻¹⁶ Ω m² along b, 22.0 along c and 23.5 along a, with a harmonic mean of 21.5.", "The remaining notes are on the crystal's structure and ground state.", "Learned potentials relaxed some other structures of this formula and put them higher, and DFT didn't calculate them, so one may still be lower."]}, "run_times": {"this_property": ["r²SCAN single point with band energies, 10 runs (12 atoms, 144 k-points): from 13 s (bands at 52 k-points) to 43 s (bands at 932 k-points) on 16 vCPUs (AMD EPYC), summing to 4.3 min.", "BoltzTraP2, band interpolation and Boltzmann transport, 5 runs (12 atoms, 7 bands): from 2 s (52 irreducible k-points) to 17 s (1,864 irreducible k-points) on 4 vCPUs (Intel Xeon), summing to 29 s.", "Together these used 72 vCPU-minutes."]}}